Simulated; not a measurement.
{"property": "adsorption energy", "adsorbate": "Al(tBu)3", "adsorbate_name": "tris(tert-butyl)aluminium", "adsorbate_formula": "C12H27Al", "surface": "bare Cu(111)", "series": ["Adsorption of compounds of Al on bare Cu(111), changing the ligands", "Adsorption of Al(tBu)3 on the metals, nitrides and oxides that meet in selective deposition, changing the surface"], "definition": "The energy of the slab with one adsorbate, less those of the relaxed clean slab and the free adsorbate, so that a negative one means binding. It has no zero-point, thermal or spin–orbit term.", "method": "Plane-wave PAW DFT, with a dipole correction and Gaussian smearing of 0.2 eV, extrapolated to none. r²SCAN+rVV10 relaxed the slabs at a cutoff of 570 eV with a shifted 2×2 mesh, and their energies are single points with a shifted 3×3 mesh. rev-vdW-DF2 and vdW-DF2 each relaxed the lowest structure and its references again, with no search of its own (so a looser form may be lower in it) and with the slab scaled to its own lattice, at 510 eV (570 for vdW-DF2). The free adsorbate is in a box, at Γ with 0.01 eV of smearing, relaxed from a conformer that the learned potential OrbMol chose. The DFT code's cutoffs are the middle of a smooth edge, and its single points have its search for lower electronic states. The slab's runs have no spin.", "slab": "The slab was cut from the bulk crystal, with 4 atomic layers. The lowest 2 are held at the bulk's places. Its pattern was then repeated in a wider cell. Its cell has 108 Cu, and one adsorbate on one side, which is 0.67 per nm².", "search": "The learned potential PET-MAD with D3 and another learned potential proposed poses from 240 starts and 48 further moves. DFT took a few steps in 10 trials, and went on to relax 4. The search was for the whole molecule, and didn't look for its reactions, whose products may lie much lower. Starts were put in contact, so a barrier may lie between the gas and a structure here.", "known_errors": "Against 16 measured energies of NH₃ and small organic molecules on Cu, Ag, Au and Pt, r²SCAN+rVV10 failed our check. It missed them by 0.22 eV on average (31% of their mean), always binding too strongly, and changes between like cases by 0.22 eV (42%). The other methods' errors in the energies were 11% in rev-vdW-DF2, 34% in vdW-DF2 and 55% in RPBE (4 cases). None of those adsorbates had Al. Against the RPA on its own structures, on Cu, Ru, Mo and TiN, r²SCAN+rVV10 bound molecules more strongly by 0.42 eV on average (44%, in 38 cases), and atoms and radicals by 0.45 eV (12%, in 17). rev-vdW-DF2 did so by 21% and 13%. In 70 random cases, two searches that were at least as thorough as this one differed by over 0.05 eV in five (by up to 1.2 eV, or about 50%), and in a sixth only one of them found a minimum with the molecule whole. So a lower structure is missed in a few per cent or more. In 25 cases, 1.3 to 2 times the area moved the energy by 0.02 eV on average (1%), and 0.19 at most. On ten metallic faces two more held layers moved CO's and O's energies by 0.06 eV on average (2%), and by 0.13 at most.", "adsorption_energy_eV": {"r²SCAN+rVV10": -1.18, "rev-vdW-DF2": -0.88, "vdW-DF2": -0.73}, "agreement": "The 3 functionals agree on the sign. They span 0.45 eV, or 38% of r²SCAN+rVV10's value.", "log10_of_the_desorption_rate_per_s": {"about": "Only an estimate, which takes the binding energy for the barrier. Its prefactor of 1e16 per second is assumed, and could be off by two or three powers of ten. Each 0.1 eV of error in the energy is about another, and r²SCAN+rVV10 mostly binds too strongly, so the true rate is probably higher, and may lie outside the range. A reaction may come first.", "150 °C": {"r²SCAN+rVV10": 2, "range_over_the_functionals": [2, 7]}, "300 °C": {"r²SCAN+rVV10": 6, "range_over_the_functionals": [6, 10]}}, "in_r²SCAN+rVV10": {"geometry": {"about": "A bond here is a distance within 0.4 Å of the sum of two covalent radii, or 0.3 Å with H, and a partial one within about 0.7 Å.", "binding": "Its H is near enough to the surface's Cu for a long or partial bond.", "bonds_to_the_surface": {"adsorbate H (which had bonds to 1 C) to surface Cu": {"ang": [2.01], "bond_index_ICOBI": [0.03]}}, "height_of_its_lowest_C_over_the_outermost_Cu_ang": 3.04, "its_most_changed_bonds_free_and_adsorbed_ang": {"Al–C": [[2.001, 2.026], [2.001, 2.026], [2.001, 2.026]], "C–H": [[1.094, 1.108], [1.094, 1.108], [1.094, 1.108], [1.093, 1.099]]}, "largest_move_in_the_slab_but_for_H_ang": {"Cu": 0.02}, "shortest_distance_to_its_periodic_images_ang": 5.57}, "parts_of_the_energy_eV": {"straining_the_slab": 0.01, "straining_the_adsorbate": 0.22, "between_its_periodic_images_without_the_slab": -0.01, "joining_the_two_in_those_shapes": -1.4}, "rVV10's_term_within_the_whole_eV": -0.87, "bader_charges_e": {"net_on_the_adsorbate's_atoms": -0.09, "at_its_closest_bonds_before_and_after": {"adsorbate H (which had bonds to 1 C)": [-0.03, -0.07], "surface Cu": [-0.03, 0.03]}}, "dipole_of_the_free_adsorbate_debye": 0.14, "work_function_clean_and_covered_eV": [4.94, 4.55], "d_band_centre_of_the_clean_site_from_the_fermi_level_eV": {"Cu": -2.6}, "structure": {"about": "In Å, from the slab's nearest atom, with z along the outward normal.", "cell_ang": [[13.081, 0.0, 0.0], [-6.541, 11.329, 0.0], [0.0, 0.0, 30.0]], "adsorbate": ["Al -1.45 2.51 3.43", "C -3.50 0.34 3.62", "C -3.33 1.85 3.81", "C -3.55 2.17 5.31", "C -4.45 2.54 3.04", "H -2.82 -0.25 4.24", "H -4.53 0.04 3.89", "H -3.34 0.04 2.58", "H -3.57 3.24 5.50", "H -4.52 1.77 5.63", "H -2.79 1.72 5.96", "H -5.44 2.25 3.43", "H -4.43 2.21 1.99", "H -4.39 3.63 3.05", "C 0.08 5.08 3.05", "C -1.08 4.46 3.82", "C -0.69 4.49 5.31", "C -2.30 5.37 3.62", "H -0.21 5.24 1.99", "H 0.32 6.08 3.43", "H 1.00 4.49 3.05", "H -1.46 4.06 5.96", "H 0.25 3.97 5.50", "H -0.55 5.53 5.63", "H -2.05 6.40 3.89", "H -2.64 5.38 2.58", "H -3.15 5.07 4.24", "C -0.11 0.86 5.31", "C 0.06 1.21 3.81", "C 1.45 1.80 3.62", "C 0.01 -0.11 3.04", "H -1.03 0.31 5.50", "H -0.10 1.74 5.96", "H 0.72 0.21 5.63", "H 1.63 2.10 2.58", "H 2.22 1.06 3.89", "H 1.62 2.69 4.24", "H 0.75 -0.83 3.43", "H 0.30 0.06 1.99", "H -0.96 -0.60 3.04"], "nearest_atoms_of_the_slab": ["Cu 0.00 0.00 0.00", "Cu 0.01 5.04 0.00", "Cu -4.36 2.52 0.00", "Cu 2.19 1.27 -0.01", "Cu -4.36 0.00 -0.01", "Cu -2.19 6.30 0.00", "Cu 2.19 -1.26 -0.01", "Cu -2.17 3.77 0.02", "Cu -6.55 1.26 -0.01", "Cu -0.01 2.52 0.02", "Cu -2.17 1.27 0.02", "Cu 0.00 7.57 -0.01", "Cu -2.18 -1.26 -0.01", "Cu -4.36 5.04 -0.01", "Cu 2.19 3.78 -0.01", "Cu 0.00 -2.53 -0.01", "Cu 2.19 6.30 -0.01", "Cu -6.55 3.79 -0.01", "Cu -4.36 -2.52 0.00", "Cu 4.36 2.52 0.00", "Cu -4.36 7.56 0.00"]}}, "as_the_other_functionals_relaxed_it": {"rev-vdW-DF2": {"lattice_longer_by_percent": 1.3, "distance_from_its_H_to_Cu_ang": 2.13}, "vdW-DF2": {"lattice_longer_by_percent": 5.4, "binding": "No atom of it is within bonding distance of the surface, and it has no ordinary hydrogen bond.", "distance_from_its_H_to_Cu_ang": 2.51}}, "orbital_levels_from_the_vacuum_eV": {"about": "An empty level within 1.2 eV of the vacuum is left out.", "r²SCAN+rVV10": {"free_adsorbate": {"highest_filled": -5.47, "lowest_empty": -1.27}}}, "runs_below": "They are those on the slab with its adsorbate, and any that ran out of memory. The references' had like inputs, and are left out with their warnings. The first steps were stopped after six on purpose, which the DFT code can call a failure.", "run_times": ["run in the DFT code that needed more memory, 2 runs: 49 to 120 s each on 8 vCPUs (AMD EPYC).", "relaxations with a learned potential, and not DFT (148 atoms): 43 s on one shared H100.", "search for poses with the learned potential PET-MAD-S 1.6.0 and D3 (148 atoms): 2,310 s on 16 vCPUs (AMD EPYC).", "r²SCAN+rVV10 first steps from several poses in the DFT code, 3 runs (148 atoms): 1,107 to 3,445 s each on 8 vCPUs (AMD EPYC, Intel Xeon).", "r²SCAN+rVV10 relaxation, 4 runs (148 atoms): 938 to 2,503 s each on 8 vCPUs (AMD EPYC).", "r²SCAN+rVV10 single point, 2 runs (148 atoms): 584 to 1,396 s each on 16 vCPUs (AMD EPYC).", "rev-vdW-DF2 relaxation (148 atoms): 586 s on 8 vCPUs (AMD EPYC).", "rev-vdW-DF2 single point (148 atoms): 379 s on 16 vCPUs (Intel Xeon).", "vdW-DF2 relaxation (148 atoms): 483 s on 16 vCPUs (AMD EPYC).", "vdW-DF2 single point (148 atoms): 121 s on 32 vCPUs (AMD EPYC)."]}